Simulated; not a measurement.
{"formula": "MgMnSe2", "space_group": "P-4m2", "property": "relaxed structure and formation energy", "method": {"name": "r²SCAN+rVV10", "program": "dft", "known_error": "On compounds with a large volume per atom in our tests, it missed measured formation enthalpies by 0.06 eV per atom and volumes by 1.7% on average. Its competing phases and elements may have used any of our builds. Put on one zero, their energies agreed within 0.13 meV per atom in nine of ten, but about one magnetic run in fifty ended in another state."}, "notes": ["A learned potential took the relaxation's first steps, and DFT finished it. No distortion of lower symmetry was looked for, except any that an order of spins or orbitals brings, so the crystal may be unstable against one.", "The hull is built from a list of measured and predicted phases of these elements, in the same method. Most of those were relaxed by a learned potential and then loosely by DFT, which in a few left the potential's cell as it was.", "In our tests the cohesive energies of 22 transition metals missed by 0.4 eV per atom on average, and a compound carries its elements' errors in proportion.", "The formation energy is relative to hcp Mg, antiferromagnetic δ-Mn (lower in r²SCAN+rVV10 than its usual form) and trigonal Se.", "Its gap is called direct or indirect in the zone of the magnetic cell, which is twice as large as the crystal's primitive cell and folds its bands.", "Without a U, the gap in r²SCAN+rVV10 of a compound with moments on an open d shell can be several times too narrow.", "r²SCAN+rVV10 can choose the wrong magnetic order, or give one to a crystal that really has none."], "values": {"formation_energy_eV_per_atom": -1.173, "energy_above_hull_meV_per_atom": 29, "cohesive_energy_eV_per_atom": 3.84, "band_gap_eV": 2.84, "gap_is_direct": false, "least_direct_gap_eV": 2.88, "density_g_per_cm3": 3.89, "volume_Å3_per_atom": 25.33, "magnetic_order": "antiferromagnetic", "kind_of_order_is_decided_in_this_method": true, "net_moment_μB_per_formula_unit": 0.0, "dimensions_of_bonding": 3, "is_polar": false, "nearest_neighbours_Å": {"Mn–Se": 2.53, "Mg–Se": 2.56}, "neighbours": {"Mg": "4 Se at 2.56 Å [MgSe₄ tetrahedron]", "Mn": "4 Se at 2.53 Å [MnSe₄ tetrahedron]", "Se": "2 Mn at 2.53 Å and 2 Mg at 2.56 Å"}, "lowest_mixture_of_other_formulas": [{"formula": "MgSe", "space_group": "Fm-3m", "share_of_atoms": 0.5, "formation_energy_eV_per_atom": -1.473, "structure_is_from": "the Materials Project"}, {"formula": "MnSe", "space_group": "P6_3/mmc", "share_of_atoms": 0.5, "formation_energy_eV_per_atom": -0.93, "structure_is_from": "the Materials Project"}], "energy_above_that_mixture_meV_per_atom": 29}, "structure": {"cell": {"a": 4.152, "c": 5.878}, "sites": [["Mg", "1a", 0, 0, 0], ["Mn", "1c", 0.5, 0.5, 0.5], ["Se", "2g", 0, 0.5, 0.255]], "relaxed_in": "r²SCAN+rVV10", "before_relaxation": {"source": "a calculated one, made by putting other elements into a structure from the Materials Project or the Crystallography Open Database and relaxing it with the learned potential PET-OMat", "space_group": "P-4m2", "cell": {"a": 4.203, "c": 5.952}, "sites": [["Mg", "1a", 0, 0, 0], ["Mn", "1c", 0.5, 0.5, 0.5], ["Se", "2g", 0, 0.5, 0.2564]]}}, "notes_on_the_results": {"notes": ["Through its 4 Se, Mg shares corners with 4 Mg (Mg–Se–Mg 108°) and 8 Mn. Through its 4 Se, Mn shares corners with 8 Mg and 4 Mn (Mn–Se–Mn 111°).", "Another structure of this formula, one built by analogy with a form of MgZnSe₂, in space group Pna2_1, is level with the crystal, and has nearly the same volume."]}, "run_times": {"relaxation_and_ground_state": ["r²SCAN+rVV10 single point, 9 runs (spin-polarised): from 8 s (4 atoms, 64 k-points, light settings) to 18 s (8 atoms, 200 k-points) on 4 vCPUs (AMD EPYC), summing to 1.7 min.", "r²SCAN+rVV10 relaxation (4 atoms, 96 k-points, spin-polarised, 5 steps): 14 s on 4 vCPUs (AMD EPYC).", "r²SCAN+rVV10 relaxation (8 atoms, 75 k-points, spin-polarised, 4 steps): 8 s on 16 vCPUs (AMD EPYC).", "r²SCAN+rVV10 single point with band energies, 2 runs (8 atoms, 200 k-points, spin-polarised): 11 s (bands at 49 k-points) and 15 s (bands at 20 k-points) on 16 vCPUs (AMD EPYC).", "r²SCAN+rVV10 single point with band energies (8 atoms, 200 k-points, bands at 12 k-points, spin-polarised): 28 s on 4 vCPUs (AMD EPYC).", "Together these used 19 vCPU-minutes."]}}